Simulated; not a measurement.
{"formula": "(CH3NH3)2KRuBr6", "space_group": "P-3m1", "property": "band gap", "method": {"name": "HSE06, without phonons or spin–orbit coupling", "program": "dft", "known_error": "In our one test on a magnet of a 4d or 5d metal HSE06's gap was about 2 eV wider than the measured one, and in 44 magnetic insulators of 3d metals it missed by 0.7 eV on average."}, "notes": ["The least direct gap is taken within one spin.", "An atomic sphere holds only a third to three quarters of a 4d or 5d ion's spin.", "The remaining notes are on the crystal's structure and ground state.", "r²SCAN+rVV10 can choose the wrong magnetic order, or give one to a crystal that really has none."], "caution": "The crystal's structure or ground state is in some doubt; see the notes after the results.", "structure": {"cell": {"a": 7.3, "c": 7.631}, "sites": [["K", "1a", 0, 0, 0], ["Ru", "1b", 0, 0, 0.5], ["C", "2d", "1/3", "2/3", 0.1289], ["N", "2d", "1/3", "2/3", 0.3247], ["H", "6i", 0.4088, 0.5912, 0.3742], ["H", "6i", 0.4146, 0.5854, 0.083], ["Br", "6i", 0.1646, 0.8354, 0.6884]], "relaxed_in": "r²SCAN+rVV10", "starting_structure": "a calculated one from the Open Quantum Materials Database"}, "values": {"band_gap_eV": 1.96, "gap_type": "indirect", "valence_top_at": "M", "conduction_bottom_at": "Γ", "least_direct_gap_eV": 2.05, "least_direct_gap_at": "M", "sizes_of_the_largest_moments_within_atomic_spheres_μB": {"Ru": 0.83}}, "ground_state": {"method": "r²SCAN+rVV10", "program": "dft", "energy_above_hull_meV_per_atom": 54, "band_gap_eV": 0.52, "magnetic_order": "ferromagnetic", "kind_of_order_is_decided_in_this_method": false}, "notes_on_the_results": {"notes": ["Both edges belong to the minority spin.", "The remaining notes are on the crystal's structure and ground state.", "The magnetic order is undecided, since the lowest states are too close to rank with confidence. The spins lie 7.3 Å or more apart and hardly couple, so they would be paramagnetic at all but the lowest temperatures.", "A distortion to a lower symmetry strains the crystal by up to 0.2% and shifts atoms by up to 0.02 Å, which is averaged out in the structure that is given.", "The ground state leaves out spin–orbit coupling, which is strong on Ru, and can change or remove the moments, and with them the order and any gap."]}, "run_times": {"this_property": ["HSE06 single point with band energies (24 atoms, 3×3×3 k-mesh, bands at 5 k-points, spin-polarised): 65 s on 16 vCPUs (Intel Xeon)."]}}